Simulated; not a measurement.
{"formula": "Mg2Rh3In", "space_group": "P4/mmm", "property": "electric field gradients and quadrupole couplings", "method": {"name": "r²SCAN", "program": "dft", "known_error": "In our tests on 74 crystals, 83 quadrupole couplings of various elements lay typically 10% from the measured ones, and within 25% four times in five, though small ones can be far off."}, "notes": ["The gradients are for atoms at rest. Vzz is the tensor's principal value of largest size. A coupling is the size of eQVzz/h, for the isotope's tabulated quadrupole moment Q (Stone, IAEA, INDC(NDS)-0833, 2021). A site's number counts its element's sites in the structure's order.", "Spin–orbit coupling is left out, which can move the gradients at and beside In. In our tests it moved some heavy elements' by next to nothing, and Bi's in Bi₂Se₃ by over half."], "caution": "Some of these results are doubtful; see the notes after them.", "structure": {"cell": {"a": 3.138, "c": 9.338}, "sites": [["Mg", "2g", 0, 0, 0.162], ["Rh", "1c", 0.5, 0.5, 0], ["Rh", "2h", 0.5, 0.5, 0.3288], ["In", "1b", 0, 0, 0.5]], "relaxed_in": "r²SCAN", "starting_structure": "a calculated one from the Alexandria database"}, "values": {"sites": {"Mg": {"Vzz_1e21_V_per_m2": 0.19, "asymmetry": 0.0, "isotope": "25Mg", "quadrupole_coupling_size_MHz": 0.93, "highest_NQR_line_MHz": 0.279}, "Rh1": {"Vzz_1e21_V_per_m2": -1.58, "asymmetry": 0.0}, "Rh2": {"Vzz_1e21_V_per_m2": -0.19, "asymmetry": 0.0}, "In": {"Vzz_1e21_V_per_m2": -2.38, "asymmetry": 0.0, "Vzz_axis": "along c", "isotope": "115In", "quadrupole_coupling_size_MHz": 44.4, "highest_NQR_line_MHz": 7.4}}}, "ground_state": {"method": "r²SCAN", "program": "dft", "energy_above_hull_meV_per_atom": 29, "magnetic_order": "none"}, "notes_on_the_results": {"notes": ["By Löwdin's projections, In's p orbital along the axis of Vzz holds 0.83 electrons, and the two across it 0.72 each on average. These counts move charge from anions to cations, so they compare only between sites with like neighbours, and to about 0.03 electron. In our tests an imbalance of under 0.2 electron followed the gradient poorly.", "At Mg, Rh1 and Rh2, a coarser mesh of k-points may change the gradient by up to a quarter, or by 0.04 × 10²¹ V/m² where it is small.", "The remaining notes are on the crystal's structure and ground state.", "Another structure of this formula, one from Alexandria in space group Cmmm, lies 20 meV per atom below the crystal."]}, "run_times": {"this_property": ["r²SCAN single point with electric field gradients (6 atoms, 4,056 k-points): 5 s on 16 vCPUs (AMD EPYC).", "r²SCAN single point with electric field gradients (6 atoms, 1,960 k-points): 20 s on 4 vCPUs (Intel Xeon).", "r²SCAN single point (6 atoms, 968 k-points): 13 s on 4 vCPUs (Intel Xeon).", "Together these used 3.5 vCPU-minutes."]}}